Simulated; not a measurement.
{"formula": "Li2Cu2TeO6", "space_group": "C2/m", "property": "lattice thermal conductivity", "of": {"temperature_K": 600}, "method": {"name": "the phonons' Boltzmann equation with three-phonon, four-phonon and isotope scattering but none by spins, and wave-like tunnelling between branches, on forces from r²SCAN", "program": "The DFT code, phono3py 4.13 and FourPhonon 1.3, with our own scripts for the force constants", "known_error": "In our tests near 300 K, some in PBEsol, crystals that were too anharmonic for this method or had imaginary modes came out at 0.3 to 4 times the measured value."}, "notes": ["The crystal is taken as perfectly ordered, and any mixing of its elements on one kind of site, as in a solid solution, would usually lower the conductivity, and greatly if their masses differ widely.", "An element's sites are numbered in the order in which the structure lists them.", "Wavevectors q are in the reciprocal axes of the conventional cell.", "The values leave out spin–orbit coupling.", "The remaining notes are on the crystal's structure and ground state.", "r²SCAN can choose the wrong magnetic order, or give one to a crystal that really has none."], "caution": "Some of these results are doubtful; see the notes after them.", "values": {"conductivity_W_per_m_K": null}, "structure": {"cell": {"a": 5.685, "b": 8.59, "c": 5.356, "beta": 115.76}, "sites": [["Li", "4g", 0, 0.1999, 0], ["Cu", "4h", 0, 0.3366, 0.5], ["Te", "2c", 0, 0, 0.5], ["O", "4i", 0.2374, 0, 0.3202], ["O", "8j", 0.1936, 0.1662, 0.7444]], "relaxed_in": "r²SCAN", "starting_structure": "a calculated one from the Materials Project"}, "ground_state": {"method": "r²SCAN", "program": "dft", "energy_above_hull_meV_per_atom": 16, "magnetic_order": "antiferromagnetic"}, "notes_on_the_results": {"notes": ["The conductivity isn't settled, since at 600 K the calculated widths of its phonons are on average 9.2% of their frequencies, and we trust this perturbation theory only up to 8%. Without four-phonon scattering, whose calculated rates are unsure once they are so high, the mean width would be 5.8%. The fitted force constants give no imaginary phonon.", "The solution itself came to 3.10 W/(m K), as a mean over directions. That and the figures below may be far off, and count as no values. In our tests, crystals that were too anharmonic mostly came out at 0.4 to 0.9 times their measured conductivities, but CuI at 4 times. The force constants were fitted to the forces in 64 randomly displaced supercells, with Born charges found by perturbation theory with PBEsol+U, on the crystal as relaxed in that, with a U of 7 eV on Cu.", "By direction, the solution came to 2.95 W/(m K) along a, 4.87 along b and 1.75 along c, and its principal values are 1.47, 2.95 and 4.87. The lowest lies along the normal to a and b.", "The forces are those of the antiferromagnetic state that was calculated, at 0 K. Its spins then have less symmetry than the crystal, so the fit averages the force constants over their domains, and misses the harmonic forces by 0.8%. Heat that the spins carry is left out, and so is their scattering of phonons. That scattering would lower the lattice's part, above all where the spins are disordered. In our test at 300 K, MnF₂, MnO and MnTe, and NiO and Fe₂O₃ with a U, came out at 0.7 to 1.4 times their measured conductivities, but Cr₂O₃ at 3.4 times.", "The heat capacity is 3.59 MJ/(m³ K). In displacements as large as classical thermal motion's, the cubic forces are 22% of the harmonic ones. The strongest bonds set that figure, which says little of a loosely held atom. Over all the modes, most of which carry little heat, the phonons' widths are on average 9.2% of their frequencies, and would be 5.8% without four-phonon scattering. Four-phonon collisions make 23% of the scattering of those that carry the heat.", "Half of the heat is carried by phonons below 67 cm⁻¹, and nine tenths below 199, in a spectrum that reaches 711. Half is carried by free paths of over 14 nm, in modes that hold 0.61% of the heat capacity. Half is carried by phonons that are faster than 3.2 km/s, and half by those that live longer than 3.4 ps. These medians follow whichever modes still carry the heat, so more scattering can raise them. Those figures are of the mean over directions. In the worst one, half of the heat is carried by modes that hold 0.25% of the heat capacity, and the carriers' velocities have a median component that way of 1.9 km/s, and their lifetimes a median of 4.9 ps. In the best, those are 0.35%, 3.1 km/s and 3.2 ps.", "By frequency, in steps of 50 cm⁻¹ from zero, the shares of the heat are 29, 44, 12, 5, 2, 1, 1, 1 and 1%, with 5% above 450. By branch, counted from the lowest at each wavevector, the first 6 carry 18, 30, 27, 5, 6 and 2%, and the other 27 together 12%.", "These are the 8 modes with the largest shares of the heat on this mesh of 810 wavevectors, each with its number of equivalent wavevectors, its frequency, speed and lifetime, and their joint share: branch 3 at q = (0, 1/5, 1/9), ×4, 63 cm⁻¹, 6.9 km/s, 8.8 ps, 4.7%; branch 3 at q = (0, 1/5, 0), ×2, 59 cm⁻¹, 7.4 km/s, 12 ps, 4.5%; branch 2 at q = (1/9, 1/5, 0), ×4, 40 cm⁻¹, 3.6 km/s, 18 ps, 2.7%; branch 2 at q = (0, 1/5, 0), ×2, 28 cm⁻¹, 3.6 km/s, 29 ps, 2.6%; branch 2 at q = (1/9, 0, −1/9), ×2, 27 cm⁻¹, 3.5 km/s, 32 ps, 2.5%; branch 3 at q = (1/9, 1/5, 0), ×4, 68 cm⁻¹, 6.7 km/s, 4.4 ps, 2.2%; branch 2 at q = (1/9, 0, 0), ×2, 24 cm⁻¹, 3.4 km/s, 26 ps, 1.8%; branch 3 at q = (1/9, 0, 0), ×2, 38 cm⁻¹, 5.2 km/s, 11 ps, 1.7%. The modes nearest Γ also stand for the longer waves that the mesh misses, so their shares, and those of the lowest frequencies, depend on the mesh. The four-phonon rates are sampled at random, so the lifetime and share of a mode that is scattered mostly that way can be far off.", "It would be 28% higher without four-phonon scattering, the same with one isotope of each element, and the same by relaxation times, which treat every collision as resisting the flow. Tunnelling between modes gives 21% of it, or 0.65 W/(m K), which is left out of the shares of the heat above. Our own correction for the longest sound waves, which phono3py's mesh samples poorly, gives 12% of the conductivity. In grains of 100 nm, whose walls scatter every phonon, it is 2.58 W/(m K), or 83% as much. That includes 0.65 W/(m K) of tunnelling, which was calculated again with the walls' scattering added to the modes' widths. Of the heat in those grains, tunnelling aside, half is carried below 74 cm⁻¹ and nine tenths below 248, and the lowest three branches carry 69%. With tunnelling, the conductivity within such a grain is 2.45 W/(m K) along a, 4.05 along b and 1.46 along c. Tunnelling isn't calculated again for the mean values without four-phonon scattering and with one isotope of each element, but is held at 0.65 W/(m K).", "By the fitted force constants, the lowest optical mode at Γ is 103 cm⁻¹, moving the atoms mostly along c, with 95% of its kinetic energy on Cu; and the lowest mode of the waves that double the cell, at q = (0, 0, 1/2), is 55 cm⁻¹, moving the atoms mostly along a, with 41% of its kinetic energy on Te, 33% on Cu and 25% on O (15% on O2). A mode can be low because its atoms are heavy, so these shares needn't show which atom is held most loosely.", "At 600 K its phonons are strongly damped. Heat then also shifts their frequencies, which is left out, and can change the value by a third or more.", "A separate calculation of its harmonic spectrum, by frozen waves, found no imaginary mode at its own wavevectors.", "The remaining notes are on the crystal's structure and ground state.", "Without a U, the gap in r²SCAN of a compound with moments on an open d shell can be several times too narrow."]}, "run_times": {"this_property": ["Drawing of randomly displaced supercells: 3 s on 4 vCPUs (Intel Xeon).", "r²SCAN single point, 68 runs (spin-polarised): from 18 s (66 atoms, 2×2×2 k-mesh) to 1.9 min (110 atoms, 18 k-points) on 16 vCPUs (AMD EPYC), summing to 41 min.", "PBEsol+U single point, 4 runs (22 atoms, spin-polarised): from 9 s (24 k-points, light settings) to 30 s (48 k-points) on 4 vCPUs (AMD EPYC), summing to 79 s.", "PBEsol+U single point (22 atoms, 168 k-points, spin-polarised): 18 s on 16 vCPUs (AMD EPYC).", "PBEsol+U search for the lowest filling of the orbitals, 2 runs (22 atoms, 12 k-points, spin-polarised, light settings): 9 to 15 s each on 4 vCPUs (AMD EPYC).", "PBEsol+U relaxation (22 atoms, 48 k-points, spin-polarised, 6 steps): 15 s on 16 vCPUs (AMD EPYC).", "PBEsol+U single point with band energies, 3 runs (22 atoms, 168 k-points, spin-polarised): from 19 s (bands at 30 k-points) to 29 s (bands at 143 k-points) on 16 vCPUs (AMD EPYC), summing to 69 s.", "PBEsol+U DFPT permittivity and Born charges with their ground state (22 atoms, 80 k-points, further k-points of its own for the field's response, spin-polarised): 69 s on 16 vCPUs (AMD EPYC).", "phono3py and FourPhonon, phonon Boltzmann transport with three-phonon scattering and randomly sampled four-phonon processes, after a fit of force constants to given forces (11 atoms, 810 three-phonon q-points): 9.0 min on 16 vCPUs (AMD EPYC).", "Together these used 14 vCPU-hours."]}}